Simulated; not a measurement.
{"formula": "InAsS", "space_group": "P2_1/m", "property": "phonon spectrum", "method": {"name": "harmonic phonons by finite displacements in r²SCAN+rVV10", "program": "The DFT code for the forces and phonopy 4.13 for the dynamical matrices, with our own scripts for the force constants, their interpolation and the sums", "known_error": "In our tests on crystals that r²SCAN makes metals without moments, the entropy at 298 K was typically 2% from the measured one and at worst 13% too low (13 crystals), the highest optical frequency at Γ, without any longitudinal shift, typically 4% and at worst 14% (14), and the zone's boundary wasn't tested. Those tests had phonopy's usual interpolation, and not this one, which hasn't been tested against measurement. It's least sure for the softest sound waves, which it can make too stiff or too soft, and so for the displacements, above all in layers, chains or molecules."}, "notes": ["The force constants are from frozen waves at 10 distinct wavevectors, on a superlattice that is at least 11 Å across. The softest waves were calculated again with more k-points. One further wave was calculated apart, and the interpolation doesn't use it.", "The electrons are smeared by 0.15 eV, which weakens any anomaly that comes from the Fermi surface.", "The sums over the modes are given whether or not the crystal survives to each temperature, and leave out anharmonicity, thermal expansion and the electrons' part.", "The k-points can move a metal's low modes far: in our tests a denser mesh raised one by half in one metal, and made a large imaginary one real in another.", "An instability that the Fermi surface causes between the calculated wavevectors could be missed, as could a weak one to a uniform strain.", "The Debye temperature is that of a Debye spectrum with the same mean frequency, and can lie far from the usual one, which rests on the sound waves.", "Wavevectors q are in the reciprocal axes of the conventional cell."], "caution": "Some of these results are doubtful; see the notes after them.", "values": {"has_imaginary_modes": null, "highest_frequency_cm-1": 295, "optical_frequencies_at_gamma_cm-1": [17, 21, 34, 39, 99, 105, 124, 143, 176, 215, 219, 222, 238, 259, 290], "frequencies_at_zone_boundary_cm-1": {"q = (0, 0, 1/2)": [8, 23, 28, 31, 51, 52, 77, 86, 88, 91, 156, 195, 206, 220, 228, 230, 289, 295], "q = (1/2, 1/2, 1/2)": [56, 56, 70, 70, 92, 92, 103, 103, 137, 137, 192, 192, 194, 194, 259, 259, 280, 280], "q = (1/2, 1/2, 0)": [57, 57, 68, 68, 85, 85, 95, 95, 150, 150, 184, 184, 196, 196, 262, 262, 275, 275], "q = (0, 1/2, 1/2)": [63, 63, 81, 81, 120, 120, 140, 140, 183, 183, 197, 197, 210, 210, 226, 226, 290, 290], "q = (0, 1/2, 0)": [64, 64, 86, 86, 120, 120, 132, 132, 185, 185, 199, 199, 210, 210, 230, 230, 291, 291], "q = (1/2, 0, 0)": [66, 67, 68, 87, 97, 110, 123, 129, 176, 195, 195, 196, 207, 221, 235, 243, 290, 295], "q = (1/2, 0, 1/2)": [66, 68, 72, 84, 88, 106, 130, 137, 167, 195, 195, 207, 207, 216, 221, 246, 288, 295]}, "dispersion_cm-1": {"(ζ, 0, 0)": {"ζ = 0": [0, 0, 0, 17, 21, 34, 39, 99, 105, 124, 143, 176, 215, 219, 222, 238, 259, 290], "ζ = 1/8*": [22, 27, 40, 41, 49, 55, 58, 115, 118, 127, 158, 177, 213, 221, 221, 237, 267, 290], "ζ = 1/4*": [42, 48, 53, 66, 76, 90, 94, 117, 148, 161, 180, 183, 211, 218, 226, 238, 279, 291], "ζ = 3/8*": [59, 62, 63, 81, 98, 103, 116, 123, 175, 176, 192, 200, 210, 215, 232, 241, 287, 293], "ζ = 1/2": [66, 67, 68, 87, 97, 110, 123, 129, 176, 195, 195, 196, 207, 221, 235, 243, 290, 295]}, "(0, ζ, 0)": {"ζ = 0": [0, 0, 0, 17, 21, 34, 39, 99, 105, 124, 143, 176, 215, 219, 222, 238, 259, 290], "ζ = 1/8*": [23, 28, 30, 44, 47, 61, 69, 114, 121, 132, 159, 178, 213, 216, 224, 234, 266, 290], "ζ = 1/4*": [43, 46, 51, 73, 85, 99, 103, 121, 147, 173, 179, 188, 208, 213, 226, 227, 277, 290], "ζ = 3/8*": [58, 59, 71, 97, 100, 118, 124, 131, 177, 182, 189, 205, 206, 214, 220, 231, 286, 291], "ζ = 1/2": [64, 64, 86, 86, 120, 120, 132, 132, 185, 185, 199, 199, 210, 210, 230, 230, 291, 291]}, "(0, 0, ζ)": {"ζ = 0": [0, 0, 0, 17, 21, 34, 39, 99, 105, 124, 143, 176, 215, 219, 222, 238, 259, 290], "ζ = 1/8*": [6, 11, 21, 23, 26, 34, 40, 97, 102, 122, 145, 179, 213, 220, 222, 237, 265, 290], "ζ = 1/4*": [7, 20, 22, 33, 34, 44, 50, 91, 96, 114, 150, 186, 209, 221, 222, 235, 278, 291], "ζ = 3/8*": [7, 23, 26, 32, 45, 49, 70, 83, 89, 104, 155, 192, 207, 221, 226, 233, 287, 292], "ζ = 1/2": [8, 23, 28, 31, 51, 52, 77, 86, 88, 91, 156, 195, 206, 220, 228, 230, 289, 295]}}, "density_of_states": {"bin_width_cm-1": 20, "percent_of_modes": [0, 2, 8, 12, 9, 11, 6, 3, 5, 11, 11, 7, 4, 2, 9]}, "mean_frequency_cm-1": 156, "mean_frequency_by_element_cm-1": {"In": 101, "As": 154, "S": 214}, "debye_temperature_of_the_mean_frequency_K": 300, "widest_gap_cm-1": 0, "zero_point_energy_meV_per_atom": 29.0, "vibrational_free_energy_meV_per_atom": {"50 K": 28, "100 K": 23, "200 K": 2, "298 K": -31, "600 K": -174, "1000 K": -424}, "vibrational_entropy_J_per_K_mol_atoms": {"50 K": 5.0, "100 K": 13.7, "200 K": 27.3, "298 K": 36.4, "600 K": 53.3, "1000 K": 65.9}, "isochoric_heat_capacity_J_per_K_mol_atoms": {"50 K": 8.6, "100 K": 16.5, "200 K": 22.1, "298 K": 23.6, "600 K": 24.6, "1000 K": 24.8}, "isochoric_specific_heat_at_298_K_J_per_g_K": 0.319, "mean_on_site_force_constant_N_per_m": {"In": 97, "As": 120, "S": 93}, "rms_displacement_along_one_axis_at_298_K_Å": null, "rms_displacement_along_one_axis_at_0_K_Å": null, "rms_displacement_by_axis_at_298_K_Å": null}, "structure": {"cell": {"a": 3.993, "b": 3.859, "c": 8.482, "beta": 94.36}, "sites": [["In", "2e", 0.2771, 0.25, 0.1715], ["As", "2e", 0.2983, 0.25, 0.485], ["S", "2e", 0.2272, 0.25, 0.8705]], "relaxed_in": "r²SCAN+rVV10", "starting_structure": "a calculated one from the Alexandria database"}, "ground_state": {"method": "r²SCAN+rVV10", "program": "dft", "energy_above_hull_meV_per_atom": 47, "magnetic_order": "none"}, "notes_on_the_results": {"notes": ["For the interpolation, each force constant is shared among its pair's periodic images, with weights that fall as the seventh power of their distance, and the shares are then adjusted to meet Born and Huang's conditions of rotational invariance and zero stress. That leaves the modes at the superlattice's own wavevectors as they were calculated.", "Calculated apart, the lowest mode is 25 cm⁻¹ at q = (0, 1/8, 1/8), where the interpolation gives 25.", "The zone's boundary is listed only where a wave doubles the cell. The softest mode there has 99% of its kinetic energy on In, and moves the atoms mostly along a. In moves furthest.", "The spectrum has no gap wider than 6 cm⁻¹.", "A mode at Γ or on the zone's boundary is too soft, beside the calculation's noise, to be sure of its frequency or that it's real, so the displacements are unsettled and may be far off, and the sums at 50 to 200 K are less sure than the rest.", "It's calculated as a metal, without LO–TO splitting, so if the real crystal has a gap, the top of each band of modes may be too low.", "The dispersion's lines are in the reciprocal axes of the conventional cell, and run from Γ up to the wave that doubles the primitive cell. A point with * is interpolated, which is least sure for the lowest branches, and can make a real mode imaginary, or an imaginary one real.", "The remaining notes are on the crystal's structure and ground state.", "The crystal's strongest bonds, judged by their lengths, formed layers before its relaxation, and now form a three-dimensional network.", "Started from a learned potential's guess instead, DFT relaxes the crystal into another form, with space group P2_1/m and 23.85 Å³ per atom, which is 15 meV per atom lower, and which the energy above the hull doesn't count."]}, "run_times": {"this_property": ["r²SCAN+rVV10 single point, 86 runs: from 10 s (6 atoms, 768 k-points) to 2.8 min (24 atoms, 192 k-points) on 16 vCPUs, summing to 76 min.", "phonopy, phonon spectrum and thermal properties from given force constants (6 atoms): 2 s on 4 vCPUs (AMD EPYC).", "phonopy, phonon spectrum and thermal properties from given force constants (6 atoms): 1 s on 1 vCPU (Intel Xeon).", "phonopy, phonon density of states from given force constants (6 atoms): 1 s on 1 vCPU (Intel Xeon).", "phonopy, phonon dispersion from given force constants (6 atoms): 1 s on 1 vCPU (Intel Xeon).", "Together these used 20 vCPU-hours."]}}